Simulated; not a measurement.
{"formula": "BaTe3O8", "space_group": "C2/c", "property": "relaxed structure and formation energy", "method": {"name": "r²SCAN", "program": "our DFT code", "known_error": "On oxides and halides in our tests, it missed measured formation enthalpies by 0.07 eV per atom and volumes by 1% on average. Its competing phases and elements may have used one too. Put on one zero, their energies agreed within 0.13 meV per atom in nine of ten, but about one magnetic run in fifty ended in another state."}, "notes": ["A learned potential took the relaxation's first steps, and DFT finished it. No distortion of lower symmetry was looked for, except any that an order of spins or orbitals brings, so the crystal may be unstable against one.", "The values with spin–orbit coupling rest on a further run, with no atom moved. All the others leave it out. In our tests on six compounds, our DFT code and VASP differed by 0.01 eV per atom on average in the coupling's effect on the formation energy.", "The hull is built from a list of measured and predicted phases of these elements, in the same method. Most of those were relaxed by a learned potential and then loosely by DFT, which in a few left the potential's cell as it was.", "A label such as Te1 counts that element's sites, in the structure's order.", "The formation energy is relative to bcc Ba, trigonal Te and O₂ molecules.", "The gap in r²SCAN is typically 20 to 30% too narrow, by our tests."], "values": {"formation_energy_eV_per_atom": -1.507, "energy_above_hull_meV_per_atom": 17, "cohesive_energy_eV_per_atom": 4.14, "band_gap_eV": 3.24, "gap_is_direct": false, "least_direct_gap_eV": 3.25, "density_g_per_cm3": 5.64, "volume_Å3_per_atom": 15.9, "magnetic_order": "none", "formation_energy_with_spin_orbit_eV_per_atom": -1.492, "band_gap_with_spin_orbit_eV": 3.21, "least_direct_gap_with_spin_orbit_eV": 3.22, "dimensions_of_bonding": 3, "is_polar": false, "nearest_neighbours_Å": {"Te–O": 1.85, "Ba–O": 2.62}, "neighbours": {"Ba": "8 O at 2.62 to 2.88 Å", "Te1": "6 O (2 at 1.85, 2 at 1.97 and 2 at 2.02 Å) [TeO₆ octahedron]", "Te2": "4 O at 1.90 to 2.16 Å", "O1 and O3": "2 Te at 1.93 to 2.02 Å (124 to 135° apart) and 1 Ba at 2.86 to 2.88 Å", "O2": "1 Te at 1.85 Å and 1 Ba at 2.62 Å", "O4": "2 Te at 1.90 and 2.16 Å (105° apart) and 1 Ba at 2.63 Å"}, "lowest_mixture_of_other_formulas": [{"formula": "BaTe2O6", "space_group": "Cmcm", "share_of_atoms": 0.75, "formation_energy_eV_per_atom": -1.68, "structure_is_from": "the Materials Project"}, {"formula": "TeO2", "space_group": "P4_32_12", "share_of_atoms": 0.25, "formation_energy_eV_per_atom": -1.056, "structure_is_from": "the Materials Project"}], "energy_above_that_mixture_meV_per_atom": 17}, "structure": {"cell": {"a": 13.281, "b": 6.338, "c": 10.014, "beta": 115.09}, "sites": [["Ba", "4e", 0, 0.4436, 0.25], ["Te", "4a", 0, 0, 0], ["Te", "8f", 0.2076, 0.0958, 0.8578], ["O", "8f", 0.0853, 0.1919, 0.6641], ["O", "8f", 0.0863, 0.2267, 0.1018], ["O", "8f", 0.1039, 0.0648, 0.406], ["O", "8f", 0.1943, 0.3813, 0.907]], "relaxed_in": "r²SCAN", "before_relaxation": {"source": "a guess, made by putting other elements into another crystal's structure, and relaxing or resizing it with learned potentials", "space_group": "C2/c", "cell": {"a": 13.216, "b": 6.36, "c": 10.038, "beta": 115.47}, "sites": [["Ba", "4e", 0, 0.4376, 0.25], ["Te", "4a", 0, 0, 0], ["Te", "8f", 0.2084, 0.0986, 0.8564], ["O", "8f", 0.0852, 0.1995, 0.6608], ["O", "8f", 0.0911, 0.2217, 0.1072], ["O", "8f", 0.1028, 0.0629, 0.4028], ["O", "8f", 0.1925, 0.3825, 0.9081]]}}, "notes_on_the_results": {"notes": ["Through its 8 O, Ba shares edges with 4 Te, and corners with 6 Te. Through its 6 O, Te1 shares edges with 2 Ba, and corners with 2 Ba and 4 Te (Te–O–Te 124 to 135°). Through its 4 O, Te2 shares edges with 1 Ba and 1 Te, and corners with 2 Ba and 2 Te (Te–O–Te 124 to 135°).", "Another structure of this formula, one built by analogy in space group P4_2/m, lies 7 meV per atom below the crystal. That structure has a formation energy of −1.514 eV per atom and 14.0 Å³ per atom, and is listed with 24 atoms in its primitive cell. On its own mesh of k-points, that structure's gap is 2.9 eV in r²SCAN.", "The relaxed crystal is itself among the listed phases, one built by analogy with a form of CaTe₃O₈.", "No moments survive from a start with parallel spins.", "The band gap is indirect, from a point near k = (0.93, 0, −0.15) to the zone-boundary point k = (1, 0, 0). At their nearest, the two edges' k-points lie 0.13 Å⁻¹ apart. The least direct gap lies at the zone-boundary point k = (1, 0, 0). Here k is in the reciprocal axes of the conventional cell."]}, "run_times": {"relaxation_and_ground_state": ["The learned potential PET-MAD, first guess at the structure, which DFT may not use (24 atoms): 11 s on 4 vCPUs (Intel Xeon).", "Our DFT code, r²SCAN single point, 2 runs (24 atoms): 7 s (30 k-points, spin-polarised) and 12 s (100 k-points) on 16 vCPUs (AMD EPYC).", "Our DFT code, r²SCAN single point (24 atoms, 18 k-points): 10 s on 4 vCPUs (AMD EPYC).", "Our DFT code, r²SCAN relaxation (24 atoms, 30 k-points, 9 steps): 16 s on 16 vCPUs (AMD EPYC).", "Our DFT code, r²SCAN single point with band energies, 2 runs (24 atoms, 30 k-points): 8 s (bands at 15 k-points) and 13 s (bands at 64 k-points) on 16 vCPUs (AMD EPYC).", "Our DFT code, r²SCAN+SOC single point with band energies (24 atoms, 18 k-points, bands at 11 k-points): 17 s on 16 vCPUs (AMD EPYC).", "Together these used 21 vCPU-minutes."]}}